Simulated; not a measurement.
{"formula": "Re2C", "space_group": "P6_3/mmc", "property": "the elastic constants, and the bulk, shear and Young's moduli, in HSE06+D3", "method": {"name": "small strains in HSE06, starting from the crystal as relaxed in HSE06+D3", "program": "dft", "run_in": "HSE06+D3", "as_run": ["The DFT code strained the relaxed crystal in HSE06+D3. Its stresses are corrected for a coarse k-mesh by runs of r²SCAN+rVV10. r²SCAN+rVV10 has next to no gap there, so a second coarse mesh checks that correction."], "in_general": "The crystal is relaxed in HSE06, with D3 dispersion if its ground state is in HSE06+D3 or has layers, chains or molecules, and strained slightly along each independent direction, in its magnetic order. Each cell's atoms are relaxed on a coarse k-mesh, and r²SCAN's change of stress on a fine one corrects for that, except in magnetic, correlated or nearly gapless insulators. The moduli are Hill's means at 0 K. The DFT code relaxes the crystal and each strained cell's atoms, and gives the stresses. Our own scripts combine them and fit the constants.", "caveats": ["Those differ slightly, which adds to the error of any difference between the runs, and can by itself fail a check."]}, "notes": ["The DFT code strained the relaxed crystal in HSE06+D3. Its stresses are corrected for a coarse k-mesh by runs of r²SCAN+rVV10. r²SCAN+rVV10 has next to no gap there, so a second coarse mesh checks that correction."], "values": {"bulk_modulus_in_HSE06+D3_in_GPa": 476, "shear_modulus_in_HSE06+D3_in_GPa": 327, "Young's_modulus_in_HSE06+D3_in_GPa": 798}, "structure": {"cell": {"a": 2.811, "c": 9.728}, "sites": [["Re", "4f", "1/3", "2/3", 0.6083], ["C", "2c", "1/3", "2/3", 0.25]], "relaxed_in": "HSE06+D3", "starting_structure": "a calculated one from the Materials Project"}, "notes_on_the_results": {"notes": ["Elastic constants in GPa (atoms relaxed under strains of about 2%, x along a and y in the plane of a and b): C₁₁ = 869, C₁₂ = 261, C₁₃ = 229, C₃₃ = 1130, C₄₄ = 313.", "A polycrystal, by Hill's mean: bulk modulus 476 GPa, shear modulus 327 GPa, Young's modulus 798 GPa, Poisson's ratio 0.22.", "With 300 k-points on the coarse mesh in place of 243, the bulk and shear moduli are 476 and 327 GPa, and single strains' stiffnesses move by up to 1%.", "Held at HSE06+D3's lattice and not its own, and with its atoms relaxed, r²SCAN+rVV10 gives a bulk modulus of 497 GPa and a shear modulus of 314 GPa."], "on_the_method": {"caveats": ["With 300 k-points on the coarse mesh in place of 243, the bulk and shear moduli are 476 and 327 GPa, and single strains' stiffnesses move by up to 1%."]}}, "run_times": {"this_calculation": ["r²SCAN+rVV10 relaxation in a fixed cell for the elastic constants, 5 runs (6 atoms, 4,032 k-points): from 8 s (3 steps) to 57 s (5 steps) on 16 vCPUs, summing to 3.2 min.", "HSE06+D3 relaxation in a fixed cell for the elastic constants, 4 runs (6 atoms, 243 k-points): from 26 s (3 steps) to 80 s (4 steps) on 16 vCPUs (AMD EPYC), summing to 3.6 min.", "r²SCAN+rVV10 single point for the elastic constants, 8 runs (6 atoms): from 4 s (243 k-points) to 8 s (300 k-points) on 4 vCPUs (AMD EPYC), summing to 45 s.", "r²SCAN+rVV10 single point for the elastic constants, 2 runs (6 atoms, 4,032 k-points): 10 to 11 s each on 4 vCPUs (AMD EPYC).", "r²SCAN+rVV10 single point for the elastic constants, 2 runs (6 atoms, 4,032 k-points): 8 to 9 s each on 16 vCPUs (AMD EPYC).", "HSE06+D3 single point for the elastic constants, 4 runs (6 atoms, 300 k-points): 12 to 45 s each on 16 vCPUs, summing to 1.9 min.", "Together these used 2.5 vCPU-hours."]}}